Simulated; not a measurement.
{"formula": "Ni6CuAl", "space_group": "P4/mmm", "property": "orbital make-up of the electronic states", "method": {"name": "r²SCAN, with Löwdin's projections of the states", "program": "our DFT code", "known_error": "In our tests on 61 crystals, our DFT code and VASP agreed within 0.05 eV on a centre and 1 point on a share nine times in ten, but another choice of orbitals often changes a share by 10 to 60% of itself, and typically moves a centre by 0.1 eV, or by 0.3 for an early metal's d and 0.7 for a metal's p."}, "notes": ["Our DFT code projects the states on free atoms' orbitals, made orthogonal by Löwdin's method, and our own script averages over energy, so counts and shares are approximate.", "A shell's centre is the mean energy of the middle 80% of its filled states, over all its element's atoms, and its marks are the means around their 10% and 90% points. Its count includes its share of the bonds, so a formally empty shell has one too.", "Energies are from the Fermi level, and states are counted down to −12 eV, or −17 for Al 3p. A shell may have gaps between its marks, so its centre is a mean and needn't be a level. Weight in a distant band can pull a mark far out, and the centre too.", "Densities of states are of both spins, and are converged to about 5%, except beside narrow peaks and in dips. Those at the Fermi level are averaged over about 0.1 eV, so beside a steep edge they take in its tail.", "The rest of the states lies in shells that aren't named, such as most elements' outer s, or in no orbital, as between the atoms. Most metals' empty p shells aren't projected on, so their neighbours' counts and shares take in part of that weight.", "The remaining notes are on the crystal's structure and ground state.", "r²SCAN can give a metal moments that are too large, or that the real one lacks, and can choose the wrong order."], "values": {"filled_shells": {"Ni 3d": {"electrons_per_atom": 8.9, "centre_eV": -2.02, "lower_mark_eV": -4.0, "upper_mark_eV": -0.6}, "Cu 3d": {"electrons_per_atom": 9.7, "centre_eV": -3.07, "lower_mark_eV": -4.4, "upper_mark_eV": -1.2}, "Al 3p": {"electrons_per_atom": 2.5, "centre_eV": -4.34, "lower_mark_eV": -7.3, "upper_mark_eV": -1.7}}, "states_at_the_fermi_level_per_eV_per_atom": 0.68, "mean_states_per_eV_per_atom_in_ranges_from_the_fermi_level": {"−1.5 to 0 eV": 1.93, "−0.3 to 0 eV": 0.84, "0 to 0.3 eV": 0.76, "0 to 1.5 eV": 0.46}, "shares_at_the_fermi_level_percent": {"Ni 3d": 77, "Cu 3d": 5, "Al 3p": 3, "the rest": 15}, "states_at_the_fermi_level_per_eV_per_atom_of_its_element": {"Ni 3d": 0.7, "Cu 3d": 0.28, "Al 3p": 0.15}}, "structure": {"cell": {"a": 3.51, "c": 7.044}, "sites": [["Ni", "1a", 0, 0, 0], ["Ni", "1b", 0, 0, 0.5], ["Ni", "4i", 0, 0.5, 0.2484], ["Cu", "1c", 0.5, 0.5, 0], ["Al", "1d", 0.5, 0.5, 0.5]], "relaxed_in": "r²SCAN", "starting_structure": "a calculated one from the Materials Project"}, "ground_state": {"method": "r²SCAN", "program": "our DFT code", "energy_above_hull_meV_per_atom": 38, "magnetic_order": "ferromagnetic"}, "notes_on_the_results": {"notes": ["Within 1.5 eV of the Fermi level the density of states, per eV and atom and averaged over about 0.1 eV, is highest (2.76) at −1.10 eV. Within 1.5 eV of the Fermi level it is lowest (0.25) at +1.30 eV."]}, "run_times": {"this_property": ["Our DFT code, r²SCAN single point with density of states (8 atoms, 500 k-points, 3,610-point k-mesh for the density of states, spin-polarised): 61 s on 16 vCPUs (Intel Xeon)."]}}